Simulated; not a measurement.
{"formula": "Ba2MgPt2Sn3", "space_group": "Cm", "property": "Mössbauer parameters", "of": {"nucleus": "119Sn"}, "method": {"name": "r²SCAN", "program": "dft", "known_error": "In our tests its isomer shifts missed 27 measured ones by 0.12 mm/s on average, and its splittings were typically a quarter off, and too large for tin(II)."}, "notes": ["The parameters are for atoms at rest. Velocities are for the γ ray of 23.87 keV. The splitting has the sign of eQVzz, for the excited level's tabulated quadrupole moment Q of −132 mb (Stone, IAEA, INDC(NDS)-0833, 2021). A site's number counts its element's sites in the structure's order.", "The isomer shift is against CaSnO₃ or SnO₂, from the density at the nucleus by a straight line that is fitted to the measured shifts of 27 sites. How well it ranks similar crystals hasn't been tested.", "Spin–orbit coupling is left out, which can move the gradients at and beside Pt and Sn. In our tests it moved some heavy elements' by next to nothing, and Bi's in Bi₂Se₃ by over half.", "Where the asymmetry is near 1, the signs and Vzz's axis say little."], "values": {"sites": {"Sn1": {"isomer_shift_mm_per_s": 1.95, "quadrupole_splitting_mm_per_s": 0.82, "Vzz_1e21_V_per_m2": -8.93, "asymmetry": 0.85, "Vzz_axis": "towards a neighbouring Mg"}, "Sn2": {"isomer_shift_mm_per_s": 2.04, "quadrupole_splitting_mm_per_s": -0.75, "Vzz_1e21_V_per_m2": 8.85, "asymmetry": 0.42, "Vzz_axis": "at 42° to its shortest bond (to Pt)"}, "Sn3": {"isomer_shift_mm_per_s": 1.85, "quadrupole_splitting_mm_per_s": 0.4, "Vzz_1e21_V_per_m2": -4.26, "asymmetry": 0.95, "Vzz_axis": "along b"}}, "mean_isomer_shift_mm_per_s": 1.95}, "structure": {"cell": {"a": 12.565, "b": 4.465, "c": 7.736, "beta": 90.05}, "sites": [["Ba", "2a", 0, 0, 0], ["Ba", "2a", 0.1053, 0, 0.5029], ["Mg", "2a", 0.3665, 0, 0.3083], ["Pt", "2a", 0.2757, 0, 0.9926], ["Pt", "2a", 0.834, 0, 0.5011], ["Sn", "2a", 0.3922, 0, 0.689], ["Sn", "2a", 0.7174, 0, 0.8039], ["Sn", "2a", 0.7187, 0, 0.1952]], "relaxed_in": "r²SCAN", "starting_structure": "a calculated one from the Open Quantum Materials Database"}, "ground_state": {"method": "r²SCAN", "program": "dft", "energy_above_hull_meV_per_atom": 44, "magnetic_order": "none"}, "notes_on_the_results": {"notes": ["By Löwdin's projections, Sn1's valence shell holds 1.46 s and 2.88 p electrons, of which the p orbital along the axis of Vzz holds 1.08 electrons, and the two across it 0.90 each on average; Sn2's valence shell holds 1.44 s and 2.69 p electrons, of which the p orbital along the axis of Vzz holds 0.84 electrons, and the two across it 0.93 each on average; Sn3's valence shell holds 1.44 s and 3.04 p electrons, of which the p orbital along the axis of Vzz holds 1.07 electrons, and the two across it 0.99 each on average. These counts move charge from anions to cations, so they compare only between sites with like neighbours, and to about 0.03 electron. In our tests an imbalance of under 0.2 electron followed the gradient poorly. In a few test crystals an s electron was worth about +3.6 mm/s of shift, and a p electron −0.4."]}, "run_times": {"this_property": ["r²SCAN single point with electric field gradients, 2 runs (8 atoms): 29 s (900 k-points) and 46 s (1,944 k-points) on 16 vCPUs (AMD EPYC).", "r²SCAN single point (8 atoms, 384 k-points): 17 s on 16 vCPUs (AMD EPYC).", "Together these used 25 vCPU-minutes."]}}